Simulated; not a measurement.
{"formula": "Nb3MoMn2", "space_group": "P4/mmm", "property": "magnetic ground state among collinear orders", "method": {"name": "r²SCAN", "program": "dft", "known_error": "On metals of V to Ni other than oxides and halides in our tests, it told rightly whether a magnet has a net moment or is an antiferromagnet in 82 of 96, made strong magnets' net moments 14% too large on average, and gave moments to 13 of 22 that have no magnetic order. Its competing phases and elements may have used any of our builds. Put on one zero, their energies agreed within 0.13 meV per atom in nine of ten, but about one magnetic run in fifty ended in another state."}, "notes": ["The moments are spins alone, and a site's is that within a sphere whose radius is about 0.4 of its atom's shortest bond.", "A label such as Nb1 counts that element's sites, in the structure's order.", "Plain r²SCAN's moments in the antiferromagnetic metals that we tested were about right where the measured ones are large, but 1 to 2 μB too high where those are about 2 μB or less. Plain r²SCAN also gives moments, small or large, to many metals that have no magnetic order."], "caution": "Some of these results are doubtful; see the notes after them.", "structure": {"cell": {"a": 3.185, "c": 9.373}, "sites": [["Nb", "1a", 0, 0, 0], ["Nb", "2g", 0, 0, 0.3325], ["Mo", "1d", 0.5, 0.5, 0.5], ["Mn", "2h", 0.5, 0.5, 0.16]], "relaxed_in": "r²SCAN", "starting_structure": "a calculated one from the Alexandria database"}, "values": {"magnetic_order": "antiferromagnetic", "kind_of_order_is_decided_in_this_method": true, "net_moment_μB_per_formula_unit": 0.0, "site_moments_μB": {"Nb1": [1.01, -1.01], "Nb2": [0.49, -0.49], "Mn": [2.57, -2.57]}, "list_of_orders": [{"order": "the ground state's order (spins opposed in all of the Mn–Nb1 pairs at 2.71 Å, none of the Mn–Mn pairs at 3.00 Å and 1/5 at 6.37 Å)", "energy_meV_per_magnetic_atom": -37}, {"order": "spins opposed in all of the Mn–Nb1 pairs at 2.71 Å, none of the Mn–Mn pairs at 3.00 Å and none at 6.37 Å", "energy_meV_per_magnetic_atom": 0}, {"order": "spins opposed in all of the Mn–Mn pairs at 3.00 Å and 1/5 at 6.37 Å (no moment on Nb)", "energy_meV_per_magnetic_atom": 46}]}, "ground_state": {"method": "r²SCAN", "program": "dft", "energy_above_hull_meV_per_atom": 82}, "notes_on_the_results": {"notes": ["By their coarse meshes of k-points, the list's energies can be several meV off.", "Spins are parallel out to 5.41 Å, and opposed in 1/5 of the Mn–Mn pairs at 6.37 Å and in none at 7.04 Å. The spins form (001) layers 3.0 to 6.4 Å apart, two up and two down.", "This is the lowest state found from 23 collinear starts. The list's distances and energies, per Mn, are from rougher runs with fewer k-points, on one structure close to the final one. With the two compared states relaxed and with the full k-points, this state lies 18.8 meV per Mn below parallel spins.", "In the relaxed state with parallel spins, an ion's moment is under half of its size here, so that difference isn't a coupling of the spins."]}}